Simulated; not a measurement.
{"formula": "CrTeSe4", "space_group": "P2/m", "property": "phonon spectrum", "method": {"name": "harmonic phonons by finite displacements in r²SCAN+rVV10", "program": "The DFT code for the forces and phonopy 4.13 for the interpolation, with our own scripts for the force constants and sums", "known_error": "In our tests on crystals that r²SCAN makes magnetic metals, the highest optical frequency at Γ, without any longitudinal shift, was typically 4% from the measured one and at worst 19% (12 crystals), but it gave a stable ferromagnet (hcp Co) a large imaginary mode in two programs."}, "notes": ["The force constants are from frozen waves at 8 distinct wavevectors, on a superlattice that is at least 7 Å across. The softest waves were calculated again with more k-points.", "The electrons are smeared by 0.15 eV, which weakens any anomaly that comes from the Fermi surface.", "The sums over the modes are given whether or not the crystal survives to each temperature, and leave out anharmonicity, thermal expansion, the electrons' part and the spins' part.", "The k-points can move a metal's low modes far: in our tests a denser mesh raised one by half in one metal, and made a large imaginary one real in another.", "An instability that the Fermi surface causes between the calculated wavevectors could be missed, as could a weak one to a uniform strain.", "The Debye temperature is that of a Debye spectrum with the same mean frequency, and can lie far from the usual one, which rests on the sound waves.", "The dispersion's lines are in the reciprocal axes of the conventional cell, and run from Γ up to the wave that doubles the primitive cell. A point with * is interpolated, which is least sure for the lowest branches, and can make a real mode imaginary. On a superlattice under 10 Å across, a low mode with * can be off by half or more, as one was in our test of HfVGe.", "Wavevectors q are in the reciprocal axes of the conventional cell.", "The values leave out spin–orbit coupling.", "The remaining notes are on the crystal's structure and ground state.", "Without a U, r²SCAN+rVV10 can turn an insulating sulfide or selenide with moments into a metal, as r²SCAN did GaV₄S₈ in our tests, though most such metals had no gap in HSE06 either.", "r²SCAN+rVV10 can give a metal moments that are too large, or that the real one lacks, and can choose the wrong order."], "caution": "Some of these results are doubtful; see the notes after them.", "values": {"has_imaginary_modes": false, "highest_frequency_cm-1": 278, "optical_frequencies_at_gamma_cm-1": [83, 83, 125, 132, 134, 145, 149, 159, 162, 165, 178, 206, 226, 261, 277], "frequencies_at_zone_boundary_cm-1": {"q = (1/2, 0, 0)": [22, 31, 41, 77, 86, 128, 132, 134, 142, 146, 156, 162, 169, 178, 208, 228, 261, 278], "q = (1/2, 0, 1/2)": [33, 42, 55, 71, 93, 101, 122, 137, 144, 148, 159, 170, 177, 181, 223, 229, 256, 266], "q = (0, 0, 1/2)": [41, 56, 58, 68, 102, 104, 121, 135, 138, 149, 153, 171, 175, 175, 223, 224, 258, 268], "q = (0, 1/2, 0)": [53, 82, 84, 110, 119, 131, 132, 140, 149, 152, 159, 163, 166, 170, 200, 221, 254, 257], "q = (1/2, 1/2, 1/2)": [56, 78, 88, 93, 113, 131, 137, 146, 147, 149, 155, 156, 166, 166, 186, 222, 259, 266], "q = (1/2, 1/2, 0)": [58, 90, 95, 111, 122, 128, 129, 130, 141, 159, 159, 163, 165, 170, 197, 221, 250, 260], "q = (0, 1/2, 1/2)": [62, 82, 95, 101, 129, 136, 138, 139, 140, 144, 155, 157, 161, 164, 186, 223, 261, 267]}, "dispersion_cm-1": {"(ζ, 0, 0)": {"ζ = 0": [0, 0, 0, 83, 83, 125, 132, 134, 145, 149, 159, 162, 165, 178, 206, 226, 261, 277], "ζ = 1/8*": [9, 12, 15, 82, 84, 126, 131, 134, 145, 148, 159, 162, 166, 178, 207, 226, 261, 278], "ζ = 1/4*": [16, 22, 29, 80, 84, 128, 129, 134, 145, 147, 157, 161, 168, 178, 207, 227, 261, 278], "ζ = 3/8*": [21, 29, 38, 78, 85, 128, 131, 133, 144, 145, 156, 162, 168, 178, 208, 227, 261, 278], "ζ = 1/2": [22, 31, 41, 77, 86, 128, 132, 134, 142, 146, 156, 162, 169, 178, 208, 228, 261, 278]}, "(0, ζ, 0)": {"ζ = 0": [0, 0, 0, 83, 83, 125, 132, 134, 145, 149, 159, 162, 165, 178, 206, 226, 261, 277], "ζ = 1/8*": [23, 24, 52, 83, 98, 124, 136, 136, 141, 149, 159, 162, 163, 177, 203, 231, 256, 273], "ζ = 1/4*": [42, 48, 83, 95, 120, 121, 134, 140, 141, 146, 158, 163, 165, 181, 191, 241, 244, 264], "ζ = 3/8*": [52, 69, 84, 112, 119, 129, 133, 140, 146, 151, 157, 165, 168, 173, 194, 229, 250, 258], "ζ = 1/2": [53, 82, 84, 110, 119, 131, 132, 140, 149, 152, 159, 163, 166, 170, 200, 221, 254, 257]}, "(0, 0, ζ)": {"ζ = 0": [0, 0, 0, 83, 83, 125, 132, 134, 145, 149, 159, 162, 165, 178, 206, 226, 261, 277], "ζ = 1/8*": [10, 18, 30, 81, 82, 126, 130, 134, 146, 147, 157, 164, 168, 178, 209, 226, 261, 276], "ζ = 1/4*": [21, 34, 58, 74, 79, 124, 126, 135, 142, 148, 155, 164, 173, 177, 215, 224, 260, 273], "ζ = 3/8*": [33, 48, 65, 73, 83, 117, 122, 135, 139, 149, 154, 168, 173, 178, 221, 223, 259, 269], "ζ = 1/2": [41, 56, 58, 68, 102, 104, 121, 135, 138, 149, 153, 171, 175, 175, 223, 224, 258, 268]}}, "density_of_states": {"bin_width_cm-1": 20, "percent_of_modes": [0, 2, 6, 5, 8, 6, 18, 16, 16, 4, 2, 6, 6, 5]}, "mean_frequency_cm-1": 149, "mean_frequency_by_element_cm-1": {"Cr": 219, "Te": 124, "Se": 137}, "debye_temperature_of_the_mean_frequency_K": 285, "widest_gap_cm-1": 0, "zero_point_energy_meV_per_atom": 27.7, "vibrational_free_energy_meV_per_atom": {"50 K": 27, "100 K": 22, "200 K": 1, "298 K": -32, "600 K": -175, "1000 K": -424}, "vibrational_entropy_J_per_K_mol_atoms": {"50 K": 4.3, "100 K": 13.1, "200 K": 27.1, "298 K": 36.4, "600 K": 53.4, "1000 K": 66.0}, "isochoric_heat_capacity_J_per_K_mol_atoms": {"50 K": 8.3, "100 K": 17.1, "200 K": 22.4, "298 K": 23.8, "600 K": 24.6, "1000 K": 24.8}, "isochoric_specific_heat_at_298_K_J_per_g_K": 0.288, "mean_on_site_force_constant_N_per_m": {"Cr": 159, "Te": 143, "Se": 97}, "rms_displacement_along_one_axis_at_298_K_Å": {"Cr": 0.091, "Te": 0.101, "Se": 0.1}, "rms_displacement_along_one_axis_at_0_K_Å": {"Cr": 0.043, "Te": 0.038, "Se": 0.043}, "rms_displacement_by_axis_at_298_K_Å": {"Cr": {"a": 0.11, "b": 0.081, "c": 0.08}, "Te": {"a": 0.126, "b": 0.084, "c": 0.089}, "Se": {"a": 0.108, "b": 0.093, "c": 0.099}}}, "structure": {"cell": {"a": 5.856, "b": 3.732, "c": 6.569, "beta": 91.85}, "sites": [["Cr", "1a", 0, 0, 0], ["Te", "1f", 0, 0.5, 0.5], ["Se", "2m", 0.2635, 0, 0.3108], ["Se", "2n", 0.2446, 0.5, 0.8597]], "relaxed_in": "r²SCAN+rVV10", "starting_structure": "a calculated one from the Alexandria database"}, "ground_state": {"method": "r²SCAN+rVV10", "program": "dft", "energy_above_hull_meV_per_atom": 13, "magnetic_order": "ferromagnetic", "kind_of_order_is_decided_in_this_method": false}, "notes_on_the_results": {"notes": ["The zone's boundary is listed only where a wave doubles the cell. The softest mode there has 56% of its kinetic energy on Se and 35% on Te, and moves the atoms mostly along b. Te moves furthest.", "The spectrum has no gap wider than 6 cm⁻¹.", "The displacements are rough, since they rest on long waves that slide layers, chains or molecules past one another.", "The forces are those of its calculated ferromagnetic order at 0 K.", "The remaining notes are on the crystal's structure and ground state.", "The magnetic order is undecided, since the lowest states are too close to rank with confidence."]}, "run_times": {"this_property": ["r²SCAN+rVV10 single point, 68 runs (spin-polarised): from 23 s (6 atoms, 720 k-points) to 3.0 min (12 atoms, 864 k-points) on 16 vCPUs (AMD EPYC), summing to 99 min.", "phonopy, phonon spectrum and thermal properties from given force constants (6 atoms): 2 s on 4 vCPUs (AMD EPYC).", "phonopy, phonon density of states from given force constants (6 atoms): 2 s on 4 vCPUs (AMD EPYC).", "phonopy, phonon dispersion from given force constants (6 atoms): 1 s on 4 vCPUs (AMD EPYC).", "Together these used 26 vCPU-hours."]}}